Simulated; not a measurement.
{"formula": "InSiS3", "space_group": "C2/m", "property": "phonon spectrum", "method": {"name": "harmonic phonons by finite displacements in r²SCAN+rVV10", "program": "The DFT code for the forces and phonopy 4.13 for the interpolation, with our own scripts for the force constants and sums", "known_error": "In our tests of r²SCAN on insulators without moments, the highest optical frequency at Γ, without any longitudinal shift, was typically 1.3% from the measured one (91 crystals) and the entropy at 298 K 1.2% (62), with nine in ten within about 6 and 4%, but one soft polar mode was 30% too low."}, "notes": ["The force constants are from frozen waves at 6 distinct wavevectors, on a superlattice that is at least 7 Å across.", "The LO–TO splitting is from Born charges and ε∞ found by perturbation theory with r²SCAN.", "The sums over the modes are given whether or not the crystal survives to each temperature, and leave out anharmonicity and thermal expansion.", "An instability between the calculated wavevectors could be missed, as could a weak one to a uniform strain.", "The Debye temperature is that of a Debye spectrum with the same mean frequency, and can lie far from the usual one, which rests on the sound waves.", "The dispersion's lines are in the reciprocal axes of the conventional cell, and run from Γ up to the wave that doubles the primitive cell. A point with * is interpolated, which is least sure for the lowest branches, and can make a real mode imaginary. At ζ = 0 the longitudinal modes have their shift for that direction. On a superlattice under 10 Å across, a low mode with * can be off by half or more, as one was in our test of HfVGe. Here the interpolation may well make the lowest modes too soft.", "Wavevectors q are in the reciprocal axes of the conventional cell.", "The remaining notes are on the crystal's structure and ground state.", "The gap in r²SCAN+rVV10 is typically 20 to 30% too narrow, by our tests."], "caution": "Some of these results are doubtful; see the notes after them.", "values": {"has_imaginary_modes": false, "highest_frequency_cm-1": 583, "optical_frequencies_at_gamma_cm-1": [32, 53, 84, 86, 100, 119, 121, 125, 145, 156, 158, 190, 216, 228, 230, 266, 274, 284, 296, 375, 389, 396, 399, 491, 507, 551, 581], "frequencies_at_zone_boundary_cm-1": {"q = (1, 0, 1/2)": [21, 36, 38, 59, 73, 92, 97, 100, 119, 135, 139, 140, 151, 168, 188, 201, 229, 230, 257, 273, 287, 312, 373, 387, 396, 401, 512, 522, 566, 572], "q = (1, 0, 0)": [24, 37, 37, 58, 86, 87, 100, 106, 106, 133, 138, 141, 151, 168, 188, 199, 228, 232, 258, 272, 288, 311, 373, 387, 395, 401, 512, 526, 561, 573], "q = (0, 0, 1/2)": [25, 27, 28, 33, 41, 89, 95, 98, 103, 123, 125, 146, 153, 157, 196, 214, 229, 229, 266, 274, 294, 297, 377, 388, 396, 399, 492, 509, 576, 583], "q = (1/2, 1/2, 0)": [48, 50, 71, 100, 107, 130, 145, 147, 166, 177, 183, 183, 207, 210, 245, 248, 257, 260, 276, 284, 303, 308, 379, 381, 457, 460, 461, 468, 508, 510], "q = (1/2, 1/2, 1/2)": [48, 49, 72, 100, 106, 132, 141, 148, 167, 176, 183, 186, 206, 209, 246, 247, 257, 260, 275, 286, 301, 310, 380, 381, 456, 459, 464, 466, 507, 511]}, "dispersion_cm-1": {"(ζ, 0, 0)": {"ζ = 0": [0, 0, 0, 32, 53, 86, 88, 100, 119, 125, 138, 145, 156, 158, 191, 216, 228, 230, 270, 274, 296, 301, 375, 389, 396, 399, 507, 519, 551, 581], "ζ = 1/2*": [15, 23, 38, 53, 74, 85, 88, 104, 115, 130, 135, 141, 154, 160, 185, 212, 228, 231, 265, 274, 288, 308, 375, 388, 396, 400, 510, 523, 555, 577], "ζ = 1": [24, 37, 37, 58, 86, 87, 100, 106, 106, 133, 138, 141, 151, 168, 188, 199, 228, 232, 258, 272, 288, 311, 373, 387, 395, 401, 512, 526, 561, 573]}, "(0, ζ, 0)": {"ζ = 0": [0, 0, 0, 32, 53, 84, 100, 100, 119, 121, 125, 149, 156, 158, 190, 216, 228, 248, 266, 274, 284, 296, 375, 389, 399, 457, 491, 507, 551, 581], "ζ = 1/2*": [49, 50, 73, 97, 109, 131, 137, 156, 161, 178, 179, 190, 207, 209, 245, 252, 253, 260, 278, 282, 303, 309, 379, 381, 457, 460, 463, 467, 508, 509], "ζ = 1": [24, 37, 37, 58, 86, 87, 100, 106, 106, 133, 138, 141, 151, 168, 188, 199, 228, 232, 258, 272, 288, 311, 373, 387, 395, 401, 512, 526, 561, 573]}, "(0, 0, ζ)": {"ζ = 0": [0, 0, 0, 32, 53, 85, 86, 100, 119, 123, 125, 145, 156, 158, 192, 216, 228, 230, 267, 274, 295, 296, 376, 389, 396, 399, 492, 507, 578, 581], "ζ = 1/4*": [16, 17, 22, 31, 48, 87, 90, 98, 113, 123, 125, 145, 154, 158, 194, 215, 229, 230, 267, 274, 295, 297, 377, 389, 396, 399, 492, 508, 577, 582], "ζ = 1/2": [25, 27, 28, 33, 41, 89, 95, 98, 103, 123, 125, 146, 153, 157, 196, 214, 229, 229, 266, 274, 294, 297, 377, 388, 396, 399, 492, 509, 576, 583]}}, "density_of_states": {"bin_width_cm-1": 40, "percent_of_modes": [3, 9, 9, 13, 11, 7, 13, 8, 0, 7, 3, 6, 7, 3, 1]}, "mean_frequency_cm-1": 247, "mean_frequency_by_element_cm-1": {"In": 107, "Si": 374, "S": 252}, "debye_temperature_of_the_mean_frequency_K": 475, "widest_gap_cm-1": 55, "branch_groups": [{"branches": 22, "range_cm-1": [0, 312], "kinetic_energy_percent": {"S": 63, "In": 27}}, {"branches": 2, "range_cm-1": [367, 389], "kinetic_energy_percent": {"S": 96}}, {"branches": 6, "range_cm-1": [395, 583], "kinetic_energy_percent": {"Si": 64, "S": 36}}], "zero_point_energy_meV_per_atom": 46.0, "vibrational_free_energy_meV_per_atom": {"50 K": 45, "100 K": 42, "200 K": 26, "298 K": 2, "600 K": -114, "1000 K": -325}, "vibrational_entropy_J_per_K_mol_atoms": {"50 K": 3.6, "100 K": 9.4, "200 K": 20.1, "298 K": 28.2, "600 K": 44.3, "1000 K": 56.7}, "isochoric_heat_capacity_J_per_K_mol_atoms": {"50 K": 5.5, "100 K": 11.8, "200 K": 18.7, "298 K": 21.6, "600 K": 24.0, "1000 K": 24.6}, "isochoric_specific_heat_at_298_K_J_per_g_K": 0.451, "mean_on_site_force_constant_N_per_m": {"In": 114, "Si": 274, "S": 148}, "rms_displacement_along_one_axis_at_298_K_Å": null, "rms_displacement_along_one_axis_at_0_K_Å": null, "rms_displacement_by_axis_at_298_K_Å": null}, "structure": {"cell": {"a": 11.987, "b": 3.532, "c": 10.344, "beta": 91.49}, "sites": [["In", "4i", 0.0937, 0, 0.082], ["Si", "4i", 0.3942, 0, 0.2956], ["S", "4i", 0.1464, 0, 0.5897], ["S", "4i", 0.3091, 0, 0.1141], ["S", "4i", 0.4303, 0, 0.7359]], "relaxed_in": "r²SCAN+rVV10", "starting_structure": "a calculated one from the Alexandria database"}, "ground_state": {"method": "r²SCAN+rVV10", "program": "dft", "energy_above_hull_meV_per_atom": 61, "magnetic_order": "none"}, "notes_on_the_results": {"notes": ["No mode is imaginary at the wavevectors that were calculated. Between them the interpolation dips to 15i cm⁻¹ in a few modes, which is probably its own error. Calculated directly at q = (1/3, 0, −1/6), where it gave 5i, the lowest mode is 14 cm⁻¹.", "The optical frequencies at Γ are without the shift of the longitudinal modes, which takes none above the highest.", "The zone's boundary is listed only where a wave doubles the cell. The softest mode there has 77% of its kinetic energy on In and 21% on S, and moves the atoms mostly along c. In moves furthest.", "The displacements are unsettled and may be far off, and the sums at 50 to 200 K are less sure than the rest, since they rest on the longest waves, which the interpolation makes too soft.", "The remaining notes are on the crystal's structure and ground state.", "The crystal lies 61 meV per atom above another structure of this formula, one built by analogy with a form of InSiTe₃, in space group P-31m."]}, "run_times": {"this_property": ["r²SCAN+rVV10 single point, 93 runs: from 7 s (10 atoms, 128 k-points) to 86 s (60 atoms, 27 k-points) on 16 vCPUs, summing to 34 min.", "r²SCAN+rVV10 single point (10 atoms, 162 k-points): 21 s on 4 vCPUs (Intel Xeon).", "r²SCAN DFPT permittivity and Born charges with their ground state (10 atoms, 80 k-points, further k-points of its own for the field's response): 11 s on 16 vCPUs (AMD EPYC).", "phonopy, phonon spectrum and thermal properties from given force constants (10 atoms): 5 s on 4 vCPUs (AMD EPYC).", "phonopy, phonon density of states from given force constants (10 atoms): 2 s on 4 vCPUs (AMD EPYC).", "phonopy, phonon dispersion from given force constants (10 atoms): 2 s on 4 vCPUs (AMD EPYC).", "Together these used 9.1 vCPU-hours."]}}